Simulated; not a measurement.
{"formula": "YPtGe", "space_group": "Pnma", "property": "optical response and colour of a metal", "method": {"name": "r²SCAN", "program": "dft", "known_error": "In our tests on 21 metals, its reflectance near 633 nm missed the measured one by 4 percentage points in the median, but by 19 to 28 in copper, TiN and AuAl₂, and in an earlier test by 38 in VN."}, "notes": ["The spectrum is that of independent particles, without local fields or spin–orbit coupling. The free electrons' damping isn't calculated, but taken as 0.1 eV. The transitions between bands are smeared by 0.1 eV, and their lifetimes, which would smooth peaks and dips, are left out.", "A reflectance is a flat surface's at normal incidence, and the colour is that of its mirror reflection in daylight. They and ε are means over polarisations. The film is free-standing and has that mean ε, and the sunlight is AM1.5G. The sphere is far smaller than the wavelength, and a value for a range is a mean over photon energy.", "The lowest plasmon is taken as the first energy at which ε₁ rises through zero with an ε₂ under 2, or under 5 if that zero is sharp. The strongest peak of energy loss can lie far higher. Over 8 eV ε₁ often grazes zero, so the plasmon can be many eV wide, and another zero could have counted. Its energy hasn't been tested against measurement."], "structure": {"cell": {"a": 7.041, "b": 4.354, "c": 7.584}, "sites": [["Y", "4c", 0.0029, 0.25, 0.2045], ["Pt", "4c", 0.2961, 0.25, 0.9164], ["Ge", "4c", 0.1898, 0.25, 0.5889]], "relaxed_in": "r²SCAN", "starting_structure": "a calculated one from the Materials Project"}, "values": {"unscreened_plasma_energy_of_free_electrons_eV": 4.11, "least_unscreened_plasma_energy_over_polarisations_eV": 3.62, "polarisation_of_plasmon_and_onset": "along b", "lowest_plasmon_eV": 15.94, "interband_onset_eV": null, "reflectance_percent": {"450 nm": 38, "550 nm": 43, "633 nm": 43, "650 nm": 43}, "permittivity_at_633_nm": {"ε1": 3.1, "ε2": 14}, "interband_ε2": {"0.5 eV": 27, "0.75 eV": 24, "1 eV": 20, "1.25 eV": 16, "1.5 eV": 18, "2 eV": 14, "3 eV": 12, "5 eV": 9.7}, "colour_CIELAB": {"L*": 71, "a*": -1, "b*": 5, "C*": 5}, "sunlight_absorbed_by_an_opaque_piece_percent": 50, "daylight_through_a_10_nm_film_percent": 35, "width_of_hyperbolic_range_eV": 0.0, "absorption_of_a_small_sphere_in_water_um2_per_um3": {"400 to 700 nm": 16, "700 to 1350 nm": 7.9}, "mean_interband_ε2_from_800_to_2500_nm": 20}, "ground_state": {"method": "r²SCAN", "program": "dft", "energy_above_hull_meV_per_atom": 0, "magnetic_order": "none"}, "notes_on_the_results": {"notes": ["The free electrons' plasma energy is 4.11 eV (3.6 along a, 4.9 along b and 3.7 along c). The plasmon is given for light polarised along b, where the crystal conducts best. That polarisation's ε₁ first rises through zero at 1.71 eV, but with an ε₂ of 11 that is too damped to count as a plasmon. The lowest zero that is sharp, or has little loss, is the plasmon at 15.94 eV.", "For light polarised along b, the ε₂ of the transitions between bands is already over 1 at 0.3 eV, the lowest energy that is looked at, so no onset is given. A clear window, in which it stays under 1 just above the plasmon, is looked for only where the plasmon lies under 5 eV.", "At 633 nm, by axis, ε is 1.4 + 23i along a, 1.7 + 9.5i along b and 6.3 + 10i along c. Depending on the polarisation, it reflects 55% along a, 38% along b and 36% along c, a contrast of 18 points by the unrounded values.", "The absorption of a small sphere of it in water has no strong, clear peak between 0.5 and 5 eV, but rises to 48 μm² per μm³ by 5 eV. The sphere's plasmon needs ε₁ near −3.5 and a small ε₂.", "From 5.54 eV to 6.67 eV, ε₁ is negative for one polarisation and positive for another, and that is the widest of several such stretches. But to count as hyperbolic it has to be larger in size than ε₂ in both, and no such range is 0.05 eV wide. Within that stretch it comes nearest at 5.76 eV, where ε is 0.54 + 7.0i along a, −0.11 + 10i along b and −0.72 + 8.8i along c."]}, "run_times": {"this_property": ["r²SCAN single point with independent-particle optics (12 atoms, 240 k-points, 108 empty bands): 79 min on 4 vCPUs (AMD EPYC)."]}}